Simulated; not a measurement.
{"formula": "CuAu5Si", "space_group": "P4/mmm", "property": "relaxed structure and formation energy", "method": {"name": "r²SCAN", "program": "our DFT code", "known_error": "On alloys and other crystals with few anions or none in our tests, it missed measured formation enthalpies by 0.05 eV per atom and volumes by 1.5% on average. Its competing phases and elements may have used any of our builds. Put on one zero, their energies agreed within 0.13 meV per atom in nine of ten, but about one magnetic run in fifty ended in another state."}, "notes": ["A learned potential took the relaxation's first steps, and DFT finished it. No distortion of lower symmetry was looked for, except any that an order of spins or orbitals brings, so the crystal may be unstable against one.", "The values with spin–orbit coupling rest on a further run, with no atom moved. All the others leave it out. In our tests on six compounds, our DFT code and VASP differed by 0.01 eV per atom on average in the coupling's effect on the formation energy.", "The hull is built from a list of measured and predicted phases of these elements, in the same method. Most of those were relaxed by a learned potential and then loosely by DFT, which in a few left the potential's cell as it was.", "In our tests the cohesive energies of 22 transition metals missed by 0.4 eV per atom on average, and a compound carries its elements' errors in proportion.", "The states at the Fermi level are averaged over about 0.1 eV.", "A label such as Au1 counts that element's sites, in the structure's order.", "The formation energy is relative to fcc Cu, fcc Au and diamond Si."], "values": {"formation_energy_eV_per_atom": 0.019, "energy_above_hull_meV_per_atom": 50, "cohesive_energy_eV_per_atom": 3.65, "band_gap_eV": 0.0, "states_at_fermi_level_per_eV_per_atom": 0.33, "unenhanced_sommerfeld_coefficient_mJ_per_K2_per_mol_of_atoms": 0.78, "density_g_per_cm3": 15.13, "volume_Å3_per_atom": 16.88, "magnetic_order": "none", "formation_energy_with_spin_orbit_eV_per_atom": 0.009, "band_gap_with_spin_orbit_eV": 0.0, "states_at_fermi_level_with_spin_orbit_per_eV_per_atom": 0.34, "dimensions_of_bonding": 3, "is_polar": false, "nearest_neighbours_Å": {"Au–Si": 2.55, "Au–Au": 2.85, "Cu–Au": 2.85}, "neighbours": {"Cu": "12 Au (8 at 2.85 and 4 at 2.93 Å) [cuboctahedron]", "Au1": "8 Au at 2.85 Å and 4 Cu at 2.93 Å [cuboctahedron]", "Au2": "2 Si at 2.55 Å (109° apart), 2 Cu at 2.85 Å and 7 Au (2 at 2.85, 4 at 2.93 and 1 at 2.97 Å)", "Si": "8 Au at 2.55 Å [cube]"}, "shortest_distances_of_other_pairs_Å": {"Cu–Si": 3.44}, "lowest_mixture_of_other_formulas": [{"formula": "Au4Si", "space_group": "I-42m", "share_of_atoms": 0.655, "formation_energy_eV_per_atom": -0.019, "structure_is_from": "OQMD"}, {"formula": "CuAu2", "space_group": "I4/mmm", "share_of_atoms": 0.286, "formation_energy_eV_per_atom": -0.046, "structure_is_from": "Alexandria"}, {"formula": "Cu4Si", "space_group": "P2_13", "share_of_atoms": 0.059, "formation_energy_eV_per_atom": -0.081, "structure_is_from": "our own calculations"}], "energy_above_that_mixture_meV_per_atom": 50}, "structure": {"cell": {"a": 4.145, "c": 6.878}, "sites": [["Cu", "1a", 0, 0, 0], ["Au", "1c", 0.5, 0.5, 0], ["Au", "4i", 0, 0.5, 0.2842], ["Si", "1b", 0, 0, 0.5]], "relaxed_in": "r²SCAN", "before_relaxation": {"source": "a calculated one from the Alexandria database", "space_group": "P4/mmm", "cell": {"a": 4.208, "c": 6.921}, "sites": [["Cu", "1a", 0, 0, 0], ["Au", "1c", 0.5, 0.5, 0], ["Au", "4i", 0, 0.5, 0.2837], ["Si", "1b", 0, 0, 0.5]]}}, "notes_on_the_results": {"notes": ["Another structure of this formula, one from OQMD in space group P4/mmm too but with its atoms arranged differently, lies 16 meV per atom below the crystal. That structure has a formation energy of 0.003 eV per atom and 16.9 Å³ per atom, and is listed with 7 atoms in its primitive cell. On its own mesh of k-points, that structure's gap is zero in r²SCAN.", "No lower state came from starting with parallel spins."]}, "run_times": {"relaxation_and_ground_state": ["The learned potential PET-MAD, first guess at the structure, which DFT may not use (7 atoms): 13 s on 4 vCPUs (AMD EPYC).", "Our DFT code, r²SCAN single point, 5 runs (7 atoms): from 6 s (294 k-points, light settings) to 15 s (720 k-points) on 4 vCPUs, summing to 50 s.", "Our DFT code, r²SCAN relaxation (7 atoms, 384 k-points, 7 steps): 28 s on 4 vCPUs (Intel Xeon).", "Our DFT code, r²SCAN single point with band energies (7 atoms, 384 k-points, bands at 186 k-points): 18 s on 4 vCPUs (AMD EPYC).", "Our DFT code, r²SCAN single point with density of states (7 atoms, 245 k-points, 1,960-point k-mesh for the density of states): 27 s on 4 vCPUs (Intel Xeon).", "Our DFT code, r²SCAN+SOC single point with density of states (7 atoms, 245 k-points, 1,960-point k-mesh for the density of states): 22 s on 16 vCPUs (AMD EPYC).", "Together these used 15 vCPU-minutes."]}}